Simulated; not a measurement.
{"formula": "Li2In2SiSe6", "space_group": "Cc", "property": "relaxed structure and ground state", "method": {"name": "PBE0", "program": "dft", "in_general": "The crystal is relaxed with density functional theory in a plane-wave PAW code, using PBE0, a hybrid functional with a quarter of exact exchange, with spin. DFT starts from a learned potential's guess (PET-MAD or PET-OMat) where that lies near the starting structure, and from the starting structure too where the guess goes far. A few collinear magnetic orders are tried wherever a moment survives, and the relaxation keeps the starting symmetry unless such an order lowers it. All this is at 0 K, for perfectly ordered crystals, without zero-point energy, spin–orbit coupling, a Hubbard U or long-range dispersion forces. Here r²SCAN relaxes each crystal first and searches its magnetic orders. PBE0 then relaxes it again on a coarser k-mesh, and its energy is corrected to the usual mesh by the change that r²SCAN shows between the two. In HSE06, where we tested it, that leaves an error of about 2 meV per atom in an insulator, and up to 20 in a metal. Where both functionals give a crystal no moments and a gap of over 0.15 eV, and r²SCAN shows that the coarser mesh displaces its structure, that is corrected in the same way."}, "structure": {"cell": {"a": 12.75, "b": 7.471, "c": 12.698, "beta": 109.7}, "sites": [["Li", "4a", 0, 0.1016, 0], ["Li", "4a", 0.208, 0.2974, 0.6617], ["In", "4a", 0.0184, 0.4067, 0.3089], ["In", "4a", 0.3439, 0.0663, 0.0059], ["Si", "4a", 0.2726, 0.2298, 0.2491], ["Se", "4a", 0.0147, 0.256, 0.4921], ["Se", "4a", 0.1993, 0.2566, 0.0615], ["Se", "4a", 0.2046, 0.0196, 0.8016], ["Se", "4a", 0.2246, 0.4766, 0.3265], ["Se", "4a", 0.3944, 0.2303, 0.6196], ["Se", "4a", 0.4602, 0.246, 0.304]], "relaxed_in": "PBE0", "starting_structure": "a measured one from the Crystallography Open Database", "before_relaxation": {"space_group": "Cc", "cell": {"a": 12.621, "b": 7.379, "c": 12.58, "beta": 109.7}, "sites": [["Li", "4a", 0, 0.099, 0], ["Li", "4a", 0.2094, 0.312, 0.6569], ["In", "4a", 0.0208, 0.4053, 0.3112], ["In", "4a", 0.3433, 0.0672, 0.0079], ["Si", "4a", 0.2745, 0.2318, 0.2524], ["Se", "4a", 0.0157, 0.2563, 0.4948], ["Se", "4a", 0.1995, 0.2632, 0.0634], ["Se", "4a", 0.2034, 0.0186, 0.8032], ["Se", "4a", 0.2287, 0.4793, 0.3331], ["Se", "4a", 0.3962, 0.2323, 0.6213], ["Se", "4a", 0.4631, 0.2473, 0.3029]]}}, "values": {"volume_Å3_per_atom": 25.88, "density_g_per_cm3": 4.35, "formation_energy_eV_per_atom": -0.89, "band_gap_eV": 3.18, "least_direct_gap_eV": 3.18, "magnetic_order": "none"}, "measured": ["Measured at an unlisted temperature: a = 12.621 Å, b = 7.379 Å, c = 12.580 Å and β = 109.70° (Yin et al., Inorganic Chemistry, 2012; COD 4329225). The relaxed volume is 3.2% larger. In the measured cell, the relaxed fractional coordinates put every atom within 0.14 Å of its measured place."], "notes_on_the_results": {"notes": ["Relaxed Li₂In₂SiSe₆: space group Cc, 22 atoms in the primitive cell, 25.88 Å³ per atom, 4.35 g/cm³", "Neighbours: Li1 and Li2 have 4 Se at 2.63 to 2.74 Å [LiSe₄, with angles of 87 to 123°]. In1 and In2 have 4 Se at 2.60 to 2.64 Å [InSe₄ tetrahedron, angles 92 to 118°]. Si has 4 Se (1 at 2.25, 2 at 2.26 and 1 at 2.27 Å) [SiSe₄ tetrahedron, angles 104 to 115°]. Se1 and Se5 have 2 In at 2.60 to 2.61 Å and 2 Li at 2.65 to 2.69 Å. Se2, Se3, Se4 and Se6 have 1 Si at 2.25 to 2.27 Å, 1 In at 2.61 to 2.64 Å and 1 Li at 2.63 to 2.74 Å. The shortest In–Si distance is 3.71 Å, Li–Si 3.71 Å and In–In 3.87 Å.", "DFT ends in this structure both from the starting structure and from a learned potential's guess.", "Formation energy: −0.890 eV per atom, from bcc Li (space group Im-3m), tetragonal In (space group I4/mmm), Si (space group Fd-3m) and trigonal Se (space group P3_121).", "Magnetism: no moments.", "r²SCAN had relaxed the crystal to 25.88 Å³ per atom.", "Band gap (PBE0): 3.18 eV, direct, at Γ. On this structure r²SCAN's gap is 2.03 eV, and direct."]}, "run_times": {"this_calculation": ["The learned potential PET-MAD, first guess at the structure, which DFT may not use (22 atoms): 19 s on 4 vCPUs (AMD EPYC).", "r²SCAN single point, 2 runs (22 atoms): 15 s (15 k-points) and 38 s (18 k-points, spin-polarised) on 4 vCPUs (AMD EPYC).", "r²SCAN single point, 3 runs (22 atoms): from 35 s to 47 s (both of those: 75 k-points) on 16 vCPUs (Intel Xeon), summing to 2.0 min.", "r²SCAN relaxation, 2 runs (22 atoms, 5 steps): 25 s (15 k-points) and 29 s (18 k-points) on 16 vCPUs (Intel Xeon).", "PBE0 relaxation (22 atoms, 15 k-points, 6 steps): 4.9 min on 16 vCPUs (Intel Xeon).", "r²SCAN single point with band energies (22 atoms, 18 k-points, bands at 52 k-points): 17 s on 16 vCPUs (AMD EPYC).", "r²SCAN single point with band energies (22 atoms, 18 k-points, bands at 5 k-points): 21 s on 4 vCPUs (AMD EPYC).", "PBE0 single point with band energies (22 atoms, 18 k-points, bands at 1 k-point): 41 s on 32 vCPUs (AMD EPYC).", "Together these used 2.6 vCPU-hours."]}}